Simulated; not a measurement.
{"formula": "MgZnO2", "space_group": "P3m1", "property": "point defect", "of": {"defect": "F on O's site", "site": ["O", "1a", 0, 0, 0.6131]}, "method": {"name": "HSE06 supercell at one k-point, with the atoms held where r²SCAN left them after a search in PBEsol, and corrected for its size", "program": "VASP 6.6.1, with our DFT code for the band gap and the permittivities, and pydefect 0.10.1 for the correction", "known_error": "Twenty donors' levels were 0.13 eV from measured ones on average, but the eight deeper than 0.1 eV were 0.3 off and the worst 1.2."}, "notes": ["Only the nearest neighbours are listed, so longer bonds may be left out.", "The remaining notes are on the crystal's structure and ground state.", "The gap of an oxide of Zn, Cd, In or tetravalent Sn in r²SCAN is often half the real one."], "caution": "Some of these results are doubtful; see the notes after them.", "values": {"host_band_gap_eV": 3.54, "stable_charges": [1, 0], "transition_levels": [{"charges": "+1/0", "above_valence_band_eV": 3.46, "below_conduction_band_eV": 0.08, "kind": "shallow donor"}]}, "structure": {"cell": {"a": 3.261, "c": 5.128}, "sites": [["Mg", "1a", 0, 0, 0], ["Zn", "1b", "1/3", "2/3", 0.4939], ["O", "1a", 0, 0, 0.6131], ["O", "1b", "1/3", "2/3", 0.1078]], "relaxed_in": "r²SCAN", "starting_structure": "a calculated one from the Materials Project"}, "ground_state": {"method": "r²SCAN", "program": "our DFT code", "energy_above_hull_meV_per_atom": 53, "magnetic_order": "none"}, "notes_on_the_results": {"notes": ["Charges from +1 to −1 were calculated, in a supercell of 72 atoms whose images lie 9.8 Å apart. There, at one mean-value k-point, away from Γ, VASP relaxed ten defect structures with PBEsol, and then, with r²SCAN, the best at each charge that the defect held. A relaxation stops, often at its first step in the second functional, once it is predicted to gain under 4 meV more in the first or 8 meV in the second, and that gain is counted. One that runs out of steps may have up to 50 meV left. The size correction (after Kumagai and Oba) uses a static permittivity of 7.0 to 7.5 by axis. Of two sites it is on the one that is lowest at a charge of +1, by 0.02 eV in PBEsol. Its other charges were started only there, and on another site its levels may differ.", "VASP then ran HSE06 on two of the defect's structures and on the perfect cell, with the atoms held. Those are the states that were stable in r²SCAN or might become so, and the hybrid hasn't tested any other charge. The valence-band top is the perfect cell's highest level, moved by r²SCAN's step from its k-point to the true top, and the gap of 3.5 eV is HSE06's by our DFT code.", "As the Fermi level rises through the gap, the defect's charge goes from +1 to 0. (+1/0) is shallow: no deeper state of its electron was found, and a hydrogen-like model with a calculated band mass of 0.29 free-electron masses binds it by roughly 0.076 eV. No negative state was found to be stable in the gap.", "Counting from the valence-band top, the study from r²SCAN's energies, in the same gap, has (+1/0) shallow, about 0.076 eV from the conduction-band bottom by a hydrogen-like model.", "At a charge of +1, it has 1 Mg at 2.02 Å and 3 Zn at 2.22 Å, where O had 1 Mg at 1.98 Å and 3 Zn at 1.98 Å.", "In HSE06 some of the charge is in a band at a charge of 0, so that state is left out.", "At a charge of −1 the extra electrons spread widely from each of the search's usual starting structures that settled in PBEsol, whose conduction band lies too low. So four distorted starting structures were relaxed again at a k-point where that band lies 1.31 eV higher. The lowest structure that kept those electrons localised was relaxed in r²SCAN at the usual k-point, and kept them there too.", "These further numbers aren't settled. A state at a charge of 0 isn't counted, since some of the charge is in a band. If it is counted, then by HSE06's own states, at +1 and 0, (+1/0) lies 0.22 eV inside the conduction band. The energy of so spread an electron depends on the cell. At its one k-point, the perfect crystal's lowest empty level lies 0.76 eV above the conduction-band bottom, and the electron gains up to 0.15 eV by exchange with itself.", "A shallow level's depth isn't the hybrid's own, since the model takes its mass and permittivity from the study in r²SCAN. HSE06 often makes so wide a gap too narrow, by a few tenths of an eV or, in the widest, by over 2 eV, so levels may lie further from one edge or both than is given, and one just inside the true gap may be missed.", "Another form of this crystal is 3 meV per atom lower, so this one may be unstable to a distortion that this supercell can't hold."]}, "run_times": {"this_property": ["Our DFT code, r²SCAN single point (4 atoms, 240 k-points): 5 s on 4 vCPUs (AMD EPYC).", "Our DFT code, HSE06 single point (4 atoms, 240 k-points): 8 s on 16 vCPUs (AMD EPYC).", "Our DFT code, r²SCAN single point with band energies (4 atoms, 450 k-points, bands at 4 k-points): 6 s on 4 vCPUs (AMD EPYC).", "Our DFT code, r²SCAN DFPT Γ-point phonons, permittivity and Born charges with their ground state (4 atoms, 384 k-points, further k-points of its own for the field's response): 30 s on 4 vCPUs (Intel Xeon Platinum 8488C).", "pydefect, finite-size charge corrections, 11 runs: 2 to 3 s each on 4 vCPUs, summing to 23 s.", "Its runs, timed or not, include those on the perfect crystal, and the semilocal search for the defect's structures."]}}